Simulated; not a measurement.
{"formula": "Y3Co2Ag", "space_group": "P4/mmm", "property": "altermagnetism and spin splitting", "method": {"name": "r²SCAN", "program": "dft", "known_error": "Its classing of a given order agreed with a second analysis for all 137 antiferromagnets in our tests, so it is as sure as the calculated order and structure."}, "notes": ["The remaining notes are on the crystal's structure and ground state.", "r²SCAN can give a metal moments that are too large, or that the real one lacks, and can choose the wrong order."], "structure": {"cell": {"a": 3.429, "c": 10.695}, "sites": [["Y", "1a", 0, 0, 0], ["Y", "2g", 0, 0, 0.3123], ["Co", "2h", 0.5, 0.5, 0.1621], ["Ag", "1d", 0.5, 0.5, 0.5]], "relaxed_in": "r²SCAN", "starting_structure": "a calculated one from the Alexandria database"}, "values": {"is_altermagnet": false, "largest_spin_moment_within_a_sphere_μB": 1.45}, "ground_state": {"method": "r²SCAN", "program": "dft", "energy_above_hull_meV_per_atom": 0, "magnetic_order": "antiferromagnetic"}, "notes_on_the_results": {"notes": ["In the calculated order, spins are parallel out to 6.86 Å, and opposed in all of the Co–Co pairs at 7.23 Å and in none at 7.67 Å. The real crystal's pattern can be another.", "It isn't an altermagnet, since a translation takes one spin's atoms to the other's, which makes the two spins' bands the same at every k-point. None of the orders that were searched is one."]}}